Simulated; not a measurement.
{"formula": "CeSn2I8", "space_group": "C2/m", "property": "orbital make-up of the electronic states", "method": {"name": "r²SCAN+rVV10, with Löwdin's projections of the states", "program": "our DFT code", "known_error": "In our tests on 61 crystals, our DFT code and VASP agreed within 0.05 eV on a centre and 1 point on a share nine times in ten, but another choice of orbitals often changes a share by 10 to 60% of itself, and typically moves a centre by 0.1 eV, or by 0.3 for an early metal's d and 0.7 for a metal's p."}, "notes": ["Our DFT code projects the states on free atoms' orbitals, made orthogonal by Löwdin's method, and our own script averages over energy, so counts and shares are approximate.", "A shell's centre is the mean energy of the middle 80% of its filled states, over all its element's atoms, and its marks are the means around their 10% and 90% points. Its count includes its share of the bonds, so a formally empty shell has one too.", "Energies are from the valence-band top, and states are counted down to −12 eV, or −17 for Ce 5d, Sn 5s, Sn 5p and I 5p. A shell may have gaps between its marks, so its centre is a mean and needn't be a level. Weight in a distant band can pull a mark far out, and the centre too.", "The shares of the highest filled and the lowest empty state are means over any states that are degenerate with them. Those within 0.3 eV can differ, since a flatter band nearby can outweigh that state.", "The rest of the states lies in shells that aren't named, such as most elements' outer s, or in no orbital, as between the atoms. Most metals' empty p shells aren't projected on, so their neighbours' counts and shares take in part of that weight.", "The d shell of Ce is wide enough to take in part of the neighbours' states, so its weight in the filled states can be too high.", "These states are calculated without spin–orbit coupling, which would split Ce 4f, I 5p and Sn 5p.", "The remaining notes are on the crystal's structure and ground state.", "r²SCAN leaves the 4f electron of trivalent Ce at the Fermi level, which can make an insulator a metal. A partly filled 4f shell has several states in r²SCAN, and a calculation can end in one that is up to 0.1 eV per atom above the lowest."], "caution": "The crystal's structure or ground state is in some doubt; see the notes after the results.", "structure": {"cell": {"a": 14.45, "b": 7.926, "c": 8.319, "beta": 90.01}, "sites": [["Ce", "2a", 0, 0, 0], ["Sn", "4i", 0.1317, 0, 0.4985], ["I", "4i", 0.1963, 0, 0.8779], ["I", "4i", 0.3116, 0, 0.3741], ["I", "8j", 0.0548, 0.2577, 0.2511]], "relaxed_in": "r²SCAN+rVV10", "starting_structure": "a calculated one from the Alexandria database"}, "values": {"filled_shells": {"Ce 5d": {"electrons_per_atom": 2.1, "centre_eV": null, "lower_mark_eV": null, "upper_mark_eV": -0.8}, "Ce 4f": {"electrons_per_atom": 1.1, "centre_eV": -0.84, "lower_mark_eV": -1.8, "upper_mark_eV": -0.2}, "Sn 5s": {"electrons_per_atom": 1.9, "centre_eV": -5.26, "lower_mark_eV": -7.9, "upper_mark_eV": -0.3}, "Sn 5p": {"electrons_per_atom": 1.7, "centre_eV": null, "lower_mark_eV": null, "upper_mark_eV": -0.9}, "I 5p": {"electrons_per_atom": 5.2, "centre_eV": -1.59, "lower_mark_eV": -3.0, "upper_mark_eV": -0.5}}, "shares_within_0.3_eV_of_the_valence_band_top_percent": {"I 5p": 67, "Sn 5s": 16, "Ce 4f": 9, "Sn 5p": 6, "Ce 5d": 2, "the rest": 1}, "shares_within_0.3_eV_of_the_conduction_band_bottom_percent": {"Ce 4f": 94, "I 5p": 5}, "shares_of_the_highest_filled_state_percent": {"I 5p": 66, "Sn 5s": 15, "Ce 4f": 14, "Sn 5p": 4, "the rest": 1}, "shares_of_the_lowest_empty_state_percent": {"Ce 4f": 100}}, "ground_state": {"method": "r²SCAN+rVV10", "program": "our DFT code", "energy_above_hull_meV_per_atom": 102, "magnetic_order": "none"}, "notes_on_the_results": {"notes": ["Part of Ce 5d lies far down, among the s bands, which pull its lower mark down to −10.8 eV, and can pull its centre too, which comes out at −2.91 eV, so neither is given as a value.", "Part of Sn 5p lies far down, among the s bands, which pull its lower mark down to −10.7 eV, and can pull its centre too, which comes out at −3.16 eV, so neither is given as a value.", "The remaining notes are on the crystal's structure and ground state.", "At its size, the gap in r²SCAN+rVV10 is typically 20 to 40% too narrow, by our tests, and can be under half the real one.", "Its Ce comes out tetravalent, with no moment, which is doubtful in a compound without N, O, F or Cl: in our tests Ce was trivalent in all 30 such compounds that had a gap and a measured structure, though most of their formulas ask for that. So the real crystal, if it exists, may have moments on Ce, and then a narrower gap or none, whatever the method's usual error."]}, "run_times": {"this_property": ["Our DFT code, r²SCAN+rVV10 single point with density of states (11 atoms, 100 k-points, 448-point k-mesh for the density of states): 1.8 min on 16 vCPUs (Intel Xeon)."]}}